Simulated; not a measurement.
{"formula": "SrCaZnAs2", "space_group": "Cmc2_1", "property": "band gap under pressure", "method": {"name": "r²SCAN+rVV10, from cells of slightly less and more volume with the shape and atoms relaxed, at 0 K", "program": "dft", "known_error": "In our tests of r²SCAN on nine mostly stiff crystals without moments, the gap's dE/d ln V was on average 1.0 eV from the measured one and its dE/dP 7 meV per GPa, though a soft crystal's error per GPa can be many times that."}, "caution": "Some of these results are doubtful; see the notes after them.", "values": {"gap_slope_with_pressure_meV_per_GPa": null, "gap_slope_with_log_volume_eV": null, "least_direct_gap_slope_with_log_volume_eV": null, "hydrostatic_bulk_modulus_GPa": 48.6}, "structure": {"cell": {"a": 4.261, "b": 16.57, "c": 6.993}, "sites": [["Sr", "4a", 0, 0.2024, 0], ["Ca", "4a", 0, 0.025, 0.3083], ["Zn", "4a", 0, 0.408, 0.1511], ["As", "4a", 0, 0.1641, 0.5573], ["As", "4a", 0, 0.44, 0.5195]], "relaxed_in": "r²SCAN+rVV10", "starting_structure": "a guess, made by putting other elements into another crystal's structure, and relaxing or resizing it with learned potentials"}, "ground_state": {"method": "r²SCAN+rVV10", "program": "dft", "energy_above_hull_meV_per_atom": 0, "band_gap_eV": 1.04, "magnetic_order": "none"}, "notes_on_the_results": {"notes": ["With 2% less and more volume (steps of 0.02 in ln V), and the shape and atoms relaxed, the pressure changes by +1.01 and −0.93 GPa, which is a bulk modulus of 48.6 GPa. Each 1% of volume changes a by 0.19%, b by 0.21% and c by 0.60%.", "The r²SCAN+rVV10 gap changes by −60 meV when squeezed and by +33 meV when stretched. Those make no single slope. The squeezed side alone gives a dE/d ln V of 3.02 eV and the stretched side 1.67, and neither counts as a result.", "The least direct gap changes by +9 meV when squeezed and by −43 meV when stretched. Those make no single slope. The squeezed side alone gives a dE/d ln V of −0.46 eV and the stretched side −2.14, and neither counts as a result.", "The remaining notes are on the crystal's structure and ground state.", "At its size, the gap in r²SCAN+rVV10 is typically 20 to 40% too narrow, by our tests, and can be under half the real one."]}, "run_times": {"this_property": ["r²SCAN+rVV10 relaxation in a fixed cell, 6 runs (10 atoms, 162 k-points): from 13 s (1 step) to 28 s (3 steps) on 16 vCPUs (AMD EPYC), summing to 2.3 min.", "r²SCAN+rVV10 single point with band energies, 3 runs (10 atoms, 48 k-points): from 17 s (bands at 26 k-points) to 22 s (bands at 50 k-points) on 4 vCPUs (AMD EPYC), summing to 61 s.", "Together these used 41 vCPU-minutes."]}}